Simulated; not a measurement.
{"material": "amorphous La₀.₇Sr₀.₃O₁.₃₅ on 4H-SiC", "family": "amorphous insulators on GaN and silicon carbide", "design": {"channel": "4H-SiC", "host": "La", "guest": "Sr", "share": 0.3, "nitrogen": 0}, "what": "one cell of amorphous La₀.₇Sr₀.₃O₁.₃₅", "formula": "La28Sr12O54", "method": "Quenched from the melt with the learned potential PET-MAD, which also gave the vibrations, and relaxed with its cell in r²SCAN (our DFT code). The gap with vibrations is from one snapshot, so its difference from the gap at rest is noisy. A gap is at Γ. It passes over one filled level for every 20 anions, and up to as many empty ones that are spread over fewer than ten atoms. The optical permittivity is from r²SCAN in VASP.", "check_against_measurements": {"summary": "Barriers for holes were compared with 18 photoemission values from three groups, mostly of simple oxides on GaN. A change of insulator within one group's values was 0.63 eV off, against 1.03 eV for predicting no change, but among the metal oxides alone it was hardly better than predicting no change. Barriers for electrons failed the same check (1.6 eV off, no better than no change), and oxynitrides, the interface's own dipole and the other properties are unchecked.", "properties": {"barrier for holes": {"bar": "missed, with an error in a change of 0.63 eV, where 0.5 was allowed and predicting no change gives 1.03", "least_change_taken_as_resolved": "0.65 eV"}}, "failed": {"barrier for electrons": "an error in a change of 1.63 eV, against a bar of 0.50 and 1.60 for predicting no change"}}, "known_limit": "Against 12 measured cases on GaN and SiC, ten of this method's conduction edges were within about 0.8 eV, as often high as low. MgO's was about 3 eV too low, and that of an oxide of Al and Ti 1.5 eV too high. So a change in the barrier for electrons between insulators was no better than predicting none.", "caveats": ["By our own rule, a cell is partly crystallised if its cations' strongest Bragg peak is over half a perfect crystal's. Glassy ones have 0.15 to 0.4 of it, and some lie between.", "The hybrid's gaps of these glasses can miss those of real films by about 2 eV either way. Silica's is 9.9 eV against a measured 8.9 (Afanas'ev and Stesmans, 2000), and MgO's barriers on GaN are 2.3 eV for holes and 0.1 for electrons, against a measured 1.2 and 2.8 (Supardan and colleagues, 2019)."], "quench_ps": 13.8, "partly_crystallised": false, "density_g_cm3": 5.435, "optical_permittivity_zz": 3.89, "gap_ev": {"r2scan": 3.515, "hse06": 4.477, "dielectric_dependent_pbe0": 5.269, "dielectric_dependent_pbe0_with_vibrations": 5.122}, "cations": {"La": {"anions_around": 5.643, "median_bond_angstrom": 2.409}, "Sr": {"anions_around": 5.833, "median_bond_angstrom": 2.558}}, "largest_force_left_ev_angstrom": 0.038, "structure_from_learned_potential": {"lattice_angstrom": [[12.048, 0.0, 0.0], [0.0, 12.048, 0.0], [0.0, 0.0, 12.048]], "sites_fractional": [["O", 0.5797, 0.4422, 0.6889], ["Sr", 0.2683, 0.4554, 0.8776], ["Sr", 0.9752, 0.4503, 0.9486], ["La", 0.9772, 0.2041, 0.8377], ["O", 0.0513, 0.3468, 0.545], ["La", 0.4965, 0.3822, 0.1657], ["La", 0.5687, 0.8434, 0.4516], ["La", 0.8383, 0.8725, 0.2947], ["O", 0.3536, 0.3622, 0.5955], ["Sr", 0.7628, 0.5387, 0.1315], ["O", 0.172, 0.6606, 0.2594], ["O", 0.1509, 0.5695, 0.9962], ["Sr", 0.3197, 0.7152, 0.9495], ["La", 0.2027, 0.2479, 0.6494], ["La", 0.3514, 0.2897, 0.3909], ["O", 0.8463, 0.6811, 0.2674], ["O", 0.3945, 0.2245, 0.2149], ["O", 0.8568, 0.8573, 0.7194], ["O", 0.1183, 0.3477, 0.8047], ["La", 0.7369, 0.0337, 0.7124], ["La", 0.1099, 0.063, 0.3584], ["O", 0.9109, 0.6413, 0.9783], ["O", 0.9065, 0.1182, 0.652], ["Sr", 0.3839, 0.6364, 0.3419], ["O", 0.7064, 0.6559, 0.7594], ["O", 0.8401, 0.343, 0.8248], ["O", 0.1213, 0.8174, 0.0281], ["La", 0.2447, 0.1926, 0.094], ["O", 0.3645, 0.8465, 0.3977], ["O", 0.6183, 0.1713, 0.1722], ["La", 0.0067, 0.6967, 0.14], ["O", 0.5802, 0.5788, 0.2452], ["O", 0.323, 0.3811, 0.0538], ["O", 0.7645, 0.8408, 0.4728], ["O", 0.3997, 0.7488, 0.1292], ["La", 0.2322, 0.001, 0.8524], ["Sr", 0.5303, 0.2533, 0.652], ["O", 0.9501, 0.5872, 0.7356], ["O", 0.6576, 0.6702, 0.006], ["O", 0.621, 0.155, 0.8095], ["O", 0.6367, 0.9017, 0.8465], ["La", 0.7754, 0.7763, 0.8999], ["Sr", 0.64, 0.5034, 0.4254], ["O", 0.1185, 0.0979, 0.7324], ["O", 0.1551, 0.9387, 0.5175], ["La", 0.5795, 0.7485, 0.1551], ["La", 0.0645, 0.6952, 0.8521], ["Sr", 0.2418, 0.854, 0.1879], ["O", 0.9226, 0.1339, 0.3595], ["O", 0.0443, 0.8789, 0.2948], ["Sr", 0.5274, 0.7716, 0.7369], ["La", 0.8863, 0.2518, 0.5137], ["La", 0.6579, 0.1965, 0.3619], ["O", 0.2455, 0.0459, 0.2292], ["La", 0.1908, 0.4767, 0.1738], ["O", 0.7017, 0.1952, 0.5547], ["La", 0.0942, 0.5249, 0.6177], ["La", 0.3557, 0.0049, 0.534], ["O", 0.5221, 0.6562, 0.5149], ["O", 0.3602, 0.1103, 0.7193], ["La", 0.9418, 0.2854, 0.2136], ["O", 0.6403, 0.405, 0.0383], ["La", 0.7717, 0.4711, 0.71], ["La", 0.8332, 0.7128, 0.5984], ["Sr", 0.5871, 0.5235, 0.887], ["La", 0.4688, 0.0512, 0.2086], ["La", 0.0147, 0.9596, 0.6524], ["La", 0.4031, 0.5454, 0.6322], ["O", 0.9779, 0.4821, 0.1737], ["O", 0.3438, 0.4539, 0.2847], ["O", 0.8597, 0.0521, 0.8817], ["O", 0.135, 0.2822, 0.2341], ["La", 0.1593, 0.761, 0.435], ["O", 0.9163, 0.2659, 0.0319], ["O", 0.8103, 0.5168, 0.5323], ["La", 0.4905, 0.027, 0.8616], ["O", 0.2392, 0.1553, 0.4797], ["O", 0.8634, 0.8567, 0.0976], ["O", 0.079, 0.8867, 0.817], ["O", 0.5355, 0.934, 0.6131], ["La", 0.9835, 0.9639, 0.9992], ["O", 0.4761, 0.1023, 0.4075], ["O", 0.1135, 0.1028, 0.9738], ["O", 0.2544, 0.6044, 0.5108], ["O", 0.6254, 0.9041, 0.2697], ["Sr", 0.9314, 0.5329, 0.3741], ["O", 0.373, 0.8664, 0.8329], ["O", 0.3797, 0.0577, 0.0191], ["Sr", 0.7204, 0.2294, 0.979], ["O", 0.0075, 0.674, 0.5112], ["O", 0.4224, 0.5969, 0.8226], ["O", 0.5414, 0.3407, 0.3732], ["O", 0.8051, 0.3565, 0.3413], ["O", 0.198, 0.6033, 0.7545]]}, "structure_after_r2scan": {"lattice_angstrom": [[12.017, -0.059, 0.018], [-0.059, 12.041, 0.913], [0.018, 0.913, 12.328]], "sites_fractional": [["O", 0.5827, 0.4597, 0.6912], ["Sr", 0.2707, 0.4553, 0.8608], ["Sr", 0.9724, 0.4718, 0.9206], ["La", 0.994, 0.2278, 0.837], ["O", 0.0638, 0.3922, 0.5229], ["La", 0.503, 0.3533, 0.1747], ["La", 0.5399, 0.8114, 0.4357], ["La", 0.7915, 0.841, 0.2542], ["O", 0.3444, 0.397, 0.693], ["Sr", 0.7539, 0.5331, 0.1288], ["O", 0.1247, 0.7135, 0.2668], ["O", 0.1337, 0.58, 0.9837], ["Sr", 0.2991, 0.6984, 0.9305], ["La", 0.2069, 0.2971, 0.631], ["La", 0.3185, 0.2417, 0.3773], ["O", 0.8464, 0.6605, 0.2462], ["O", 0.3778, 0.1815, 0.2265], ["O", 0.9189, 0.8743, 0.715], ["O", 0.107, 0.3867, 0.7773], ["La", 0.7504, 0.09, 0.7536], ["La", 0.0635, 0.0441, 0.3321], ["O", 0.887, 0.624, 0.9831], ["O", 0.9219, 0.1619, 0.6811], ["Sr", 0.3726, 0.5922, 0.3388], ["O", 0.7084, 0.6856, 0.7398], ["O", 0.8331, 0.3603, 0.8254], ["O", 0.1302, 0.8412, 0.975], ["La", 0.237, 0.176, 0.0957], ["O", 0.3713, 0.8117, 0.3169], ["O", 0.6125, 0.1646, 0.2025], ["La", 0.0066, 0.6872, 0.1096], ["O", 0.5707, 0.5377, 0.225], ["O", 0.3127, 0.368, 0.0489], ["O", 0.7395, 0.8258, 0.4437], ["O", 0.3356, 0.6399, 0.1279], ["La", 0.2296, 0.0004, 0.866], ["Sr", 0.5148, 0.2723, 0.6739], ["O", 0.9459, 0.6154, 0.7302], ["O", 0.6458, 0.6717, 0.9913], ["O", 0.6109, 0.1727, 0.843], ["O", 0.6607, 0.9242, 0.8385], ["La", 0.7872, 0.7771, 0.8993], ["Sr", 0.6475, 0.4768, 0.4092], ["O", 0.1468, 0.1304, 0.7288], ["O", 0.1822, 0.9725, 0.4825], ["La", 0.5229, 0.7139, 0.12], ["La", 0.0685, 0.7456, 0.8105], ["Sr", 0.2625, 0.8456, 0.1416], ["O", 0.9742, 0.1386, 0.4571], ["O", 0.907, 0.0046, 0.2302], ["Sr", 0.5294, 0.7912, 0.7807], ["La", 0.8874, 0.2912, 0.5217], ["La", 0.6494, 0.1708, 0.3973], ["O", 0.1475, 0.9996, 0.1783], ["La", 0.2101, 0.4814, 0.1483], ["O", 0.6942, 0.2072, 0.5805], ["La", 0.0913, 0.551, 0.6267], ["La", 0.3524, 0.9852, 0.5912], ["O", 0.5193, 0.6165, 0.4672], ["O", 0.4086, 0.0074, 0.7708], ["La", 0.9511, 0.2999, 0.228], ["O", 0.6385, 0.3973, 0.0458], ["La", 0.7685, 0.495, 0.6947], ["La", 0.8472, 0.7582, 0.5956], ["Sr", 0.5953, 0.5204, 0.8835], ["La", 0.4828, 0.0241, 0.2248], ["La", 0.0408, 0.0213, 0.6257], ["La", 0.4182, 0.5825, 0.6355], ["O", 0.0109, 0.4807, 0.2043], ["O", 0.3199, 0.4159, 0.2959], ["O", 0.859, 0.0941, 0.9171], ["O", 0.136, 0.2249, 0.255], ["La", 0.1929, 0.7789, 0.4228], ["O", 0.9329, 0.2943, 0.0508], ["O", 0.8259, 0.4926, 0.5206], ["La", 0.5143, 0.0127, 0.9254], ["O", 0.3483, 0.1863, 0.5646], ["O", 0.8778, 0.8377, 0.0617], ["O", 0.1777, 0.8975, 0.7302], ["O", 0.4432, 0.8081, 0.6005], ["La", 0.9799, 0.0002, 0.055], ["O", 0.5002, 0.02, 0.4198], ["O", 0.1205, 0.1215, 0.9559], ["O", 0.256, 0.6118, 0.5074], ["O", 0.6029, 0.8596, 0.2133], ["Sr", 0.9728, 0.5672, 0.3772], ["O", 0.4358, 0.8294, 0.9707], ["O", 0.367, 0.0404, 0.0495], ["Sr", 0.7393, 0.2411, 0.993], ["O", 0.0157, 0.715, 0.5051], ["O", 0.429, 0.6062, 0.8269], ["O", 0.5262, 0.3065, 0.3756], ["O", 0.7947, 0.3245, 0.3446], ["O", 0.1957, 0.6339, 0.7501]]}, "run_times": ["r²SCAN and HSE06 on the channel's crystal in our DFT code (8 atoms): 8 s on 16 vCPUs (Intel Xeon).", "melt, quench and vibrations of the glass with PET-MAD, 6 runs (94 atoms): 1,243 to 1,308 s each on 4 vCPUs (AMD EPYC).", "r²SCAN relaxation of the glass in our DFT code, 6 runs (94 atoms): 327 to 1,416 s each on 16 vCPUs (Intel Xeon).", "levels of the glass in our DFT code, once with HSE06 and twice with dielectric-dependent PBE0, 6 runs (94 atoms): 475 to 871 s each on 16 vCPUs (Intel Xeon).", "melt and quench of the insulator on the channel with PET-MAD, 10 runs (267 atoms): 1,314 to 2,033 s each on 16 vCPUs (AMD EPYC).", "r²SCAN relaxation of the stack in our DFT code, 10 runs (363 atoms): 246 to 812 s each on 16 vCPUs (Intel Xeon)."]}